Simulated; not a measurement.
{"formula": "Sr4Al6O12(SO4)", "space_group": "I-43m", "property": "band gap under pressure", "method": {"name": "r²SCAN, from cells of slightly less and more volume with the shape and atoms relaxed, at 0 K", "program": "dft", "known_error": "In our tests of r²SCAN on nine mostly stiff crystals without moments, the gap's dE/d ln V was on average 1.0 eV from the measured one and its dE/dP 7 meV per GPa, though a soft crystal's error per GPa can be many times that."}, "notes": ["The remaining notes are on the crystal's structure and ground state.", "A real form can lie above another if it is made at high pressure or temperature. DFT can also misrank two forms, as r²SCAN puts rutile above anatase, and hcp Co above bcc.", "The gap in r²SCAN is typically 20 to 30% too narrow, by our tests."], "caution": "The crystal's structure or ground state is in some doubt; see the notes after the results.", "structure": {"cell": {"a": 9.331}, "sites": [["Sr", "8c", 0.1966, 0.1966, 0.1966], ["Al", "12d", 0.25, 0.5, 0], ["S", "2a", 0, 0, 0], ["O", "8c", 0.4081, 0.4081, 0.4081], ["O", "24g", 0.153, 0.153, 0.454]], "relaxed_in": "r²SCAN", "starting_structure": "a calculated one from the Open Quantum Materials Database"}, "values": {"gap_slope_with_pressure_meV_per_GPa": 51.7, "gap_slope_with_log_volume_eV": -4.53, "least_direct_gap_slope_with_log_volume_eV": -4.78, "hydrostatic_bulk_modulus_GPa": 87.5}, "ground_state": {"method": "r²SCAN", "program": "dft", "energy_above_hull_meV_per_atom": 23, "band_gap_eV": 5.06, "magnetic_order": "none"}, "notes_on_the_results": {"notes": ["With 2% less and more volume (steps of 0.02 in ln V), and the shape and atoms relaxed, the pressure changes by +1.84 and −1.66 GPa, which is a bulk modulus of 87.5 GPa.", "The r²SCAN gap changes by +89 meV when squeezed and by −92 meV when stretched, so dE/d ln V is −4.53 eV and dE/dP is 51.7 meV per GPa.", "The least direct gap changes by +95 meV when squeezed and by −97 meV when stretched, so its dE/d ln V is −4.78 eV and its dE/dP is 54.6 meV per GPa.", "The remaining notes are on the crystal's structure and ground state.", "The crystal lies 23 meV per atom above another structure of this formula, in space group Aem2."]}, "run_times": {"this_property": ["r²SCAN relaxation in a fixed cell, 3 runs (27 atoms, 5×5×5 k-mesh): from 16 s (4 steps) to 17 s (5 steps) on 16 vCPUs (AMD EPYC), summing to 49 s.", "r²SCAN single point with band energies, 3 runs (27 atoms, 3×3×3 k-mesh, bands at 9 k-points): 14 to 16 s each on 4 vCPUs (AMD EPYC), summing to 44 s.", "Together these used 16 vCPU-minutes."]}}